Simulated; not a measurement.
{"formula": "Pd3Au2Sn2", "space_group": "R-3m", "property": "electric field gradients and quadrupole couplings", "method": {"name": "r²SCAN", "program": "our DFT code", "known_error": "These runs use's own PAW data, which differ from the ground state's."}, "notes": ["The gradients are for atoms at rest. Vzz is the tensor's principal value of largest size. A coupling is the size of eQVzz/h, for the isotope's tabulated quadrupole moment Q (Stone, IAEA, INDC(NDS)-0833, 2021). A site's number counts its element's sites in the structure's order.", "Spin–orbit coupling is left out, which can move the gradients at and beside Au and Sn. In our tests it moved some heavy elements' by next to nothing, and Bi's in Bi₂Se₃ by over half."], "caution": "Some of these results are doubtful; see the notes after them.", "structure": {"cell": {"a": 4.53, "c": 21.079}, "sites": [["Pd", "3a", 0, 0, 0], ["Pd", "6c", 0, 0, 0.2699], ["Au", "6c", 0, 0, 0.1356], ["Sn", "6c", 0, 0, 0.4021]], "relaxed_in": "r²SCAN", "starting_structure": "a calculated one from the Alexandria database"}, "values": {"sites": {"Pd1": {"Vzz_1e21_V_per_m2": -2.95, "asymmetry": 0.0, "isotope": "105Pd", "quadrupole_coupling_size_MHz": 47.1, "highest_NQR_line_MHz": 14.1}, "Pd2": {"Vzz_1e21_V_per_m2": -2.2, "asymmetry": 0.01, "isotope": "105Pd", "quadrupole_coupling_size_MHz": 35.1, "highest_NQR_line_MHz": 10.5}, "Au": {"Vzz_1e21_V_per_m2": -10.5, "asymmetry": 0.0, "Vzz_axis": "along c (towards a neighbouring Pd)", "isotope": "197Au", "quadrupole_coupling_size_MHz": 138, "highest_NQR_line_MHz": 69.1}, "Sn": {"Vzz_1e21_V_per_m2": 15.1, "asymmetry": 0.0}}}, "ground_state": {"method": "r²SCAN", "program": "our DFT code", "energy_above_hull_meV_per_atom": 65, "magnetic_order": "none"}, "notes_on_the_results": {"notes": ["By Löwdin's projections in our DFT code, Au's d orbitals hold 9.72 electrons, and dxy + dx²−y² − (dxz + dyz)/2 − dz² is −0.02, with z along the axis of Vzz. These counts move charge from anions to cations, so they compare only between sites with like neighbours, and to about 0.03 electron. A positive imbalance makes Vzz more positive, but uneven p orbitals, which aren't counted, often outweigh it.", "The gradient at Pd1 and Pd2 is what is left of large parts that cancel. In our repeats of gradients over 0.3 × 10²¹ V/m² that passed our other checks, our DFT code's and VASP's sizes differed by over a quarter at 3 of 36 sites of Pd.", "The gradient at Au is less sure than the known error says. Those of linear gold(I) were 11 to 38% too small, and those of square-planar gold(III) up to 1.9 mm/s off, most of all where the measured one is near zero.", "At Pd1, Pd2 and Sn, a coarser mesh of k-points may change the gradient by up to a quarter, or by 0.04 × 10²¹ V/m² where it is small.", "The remaining notes are on the crystal's structure and ground state.", "The crystal's relaxation began in space group C2/m with 7 atoms in the primitive cell, and ended within 0.03 Å of the higher symmetry of space group R-3m."]}, "run_times": {"this_property": ["Our DFT code, r²SCAN single point with electric field gradients (7 atoms, 3,240 k-points): 47 s on 16 vCPUs (Intel Xeon).", "Our DFT code, r²SCAN single point with electric field gradients on a coarser k-mesh as a check (7 atoms, 1,536 k-points): 2.5 min on 4 vCPUs (Intel Xeon).", "Our DFT code, r²SCAN single point (7 atoms, 726 k-points): 14 s on 16 vCPUs (Intel Xeon).", "Together these used 26 vCPU-minutes."]}}